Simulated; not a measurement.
{"fragment": "Ti(CH3)I3", "formula": "TiCH3I3", "face": "Al₃Ti(110)", "about": "Part of a network of reactions for the thermal atomic layer deposition of Al3Ti on itself. The slab was cut from the crystal at rev-vdW-DF2's lattice (a = 3.833, c = 8.610 Å), and is 8.1 Å thick, with its lowest 57% of atoms held and Al outermost. In rev-vdW-DF2 it had the lowest surface energy of 23 endings of 9 low-index faces that aren't polar, each in its smallest cell, at chemical potentials midway between those of the film's equilibria with its two neighbouring solids. In rev-vdW-DF2's tests of this slab with Cl, CO and an adatom, a finer k-mesh than the energies' moved an energy of adsorption by up to 0.03 eV (1.9%), a wider cell (where the site was the same) by 0.007 eV (0.5%), and more held layers by 0.07 eV (4.5%), where the percentages are of those energies' mean size.", "method": "Plane-wave PAW DFT. rev-vdW-DF2 made the structures and vibrations, from starts that learned potentials proposed, and r²SCAN+rVV10, optB88-vdW and RPBE are single points on those structures. optB88-vdW is close kin to rev-vdW-DF2, so their agreement shows little, and RPBE has no dispersion, so it binds large fragments too weakly. A star marks what is adsorbed. Each fragment is alone in its cell on a clean face, where a film that grows is crowded and rough. Energies are electronic, with no zero-point energy unless they say so. The slab is Al66Ti18, with its lowest 48 atoms held, in a cell of 1.40 nm² by 25 Å, with a dipole correction. Its k-mesh is 2×2 shifted for structures and 3×3 shifted for energies, which are extrapolated from a Gaussian smearing of 0.2 eV. Each energy had a search for lower electronic states. rev-vdW-DF2's also tested for a magnet, and the other methods have spin only where it found one. Free molecules and solids were relaxed in rev-vdW-DF2 too, in cells and meshes of their own, and each method has one cutoff for them and the slab. Atoms count as bonded within 1.22 times the sum of their covalent radii plus 0.1 Å, and hollows of different stacking aren't told apart. Wavenumbers are with the slab held still, so by the reduced mass the stretch of a bond to one of its atoms is too low, by up to about half where that atom is much the lighter.", "search": "The learned potential PET-MAD relaxed 112 starts, which were made by docking it at random sites. It then tried 96 changes to the lowest. Another learned potential relaxed 144 more starts. DFT relaxed 2 of the proposed structures.", "known_errors": ["Against 9 binding energies of H, O and small molecules on Ru, Rh and Ir, derived from measurements, the mean absolute error was 0.33 eV (29% of the mean size) in rev-vdW-DF2, 0.49 (43%) in r²SCAN+rVV10, 0.33 (29%) in optB88-vdW and 0.29 (25%) in RPBE. In rev-vdW-DF2, all of them were too strong. RPBE's error is mostly that of NH₃ and two alkanes, which it binds too weakly or not at all. In rev-vdW-DF2, 7 differences between them of over 0.2 eV (0.61 on average) were 25% off, and 100% had the right sign. So rev-vdW-DF2 missed our pass mark (0.2 eV and 25%, with differences under 50% off and 85% right in sign). Trends between faces are barely tested. No measured case had a halogen, a precursor or a large ligand, or was on Mo or a compound.", "In all 26 whole reactions that were checked against tabulated enthalpies (of metal halides, carbonyls and RuO₄), all four methods put the way from the gaseous precursor to the film too far uphill, by a mean 1.6 to 1.9 eV a molecule (47% to 57% of the mean size). Their spread doesn't show this error, and how it's shared among the steps is unknown.", "A random 75 early fragments were searched again, about three times as hard and from another seed. In rev-vdW-DF2 that found a state over 0.1 eV lower (3% of a mean formation energy) in 6 of them, by at most 0.8 eV. The larger ones among them had had about 50 to 65 starts on PET-MAD, where later ones have 112."], "first_starts_that_became_something_else_on_PET-MAD": {"TiI3* + CH3*": 1, "Ti(CH3)I2* + I*": 1}, "formation_energy_eV": {"reaction": "Ti(solid) + CH4(g) + 3 HI(g) → Ti(CH3)I3* + 2 H2(g)", "rev-vdW-DF2": -5.02, "r²SCAN+rVV10": -5.42, "optB88-vdW": -5.21, "RPBE": -3.49, "range": "1.93 eV, 40% of their mean size (0.40 eV without RPBE)", "signs": "agree"}, "in_rev-vdW-DF2": {"bonded": "Ti to 4 Al and 1 Ti; C to 1 Al; I to 1 Al (×3)", "bonds_to_the_slab_Å": {"Ti1–Al(s)": [2.78, 2.96, 3.04, 3.08], "Ti1–Ti(s)": [2.79], "C2–Al(s)": [2.12], "I6–Al(s)": [2.72], "I7–Al(s)": [2.8], "I8–Al(s)": [2.75]}, "own_bonds_Å": {"Ti1–C2": 2.37, "C2–H3": 1.12, "C2–H4": 1.1, "C2–H5": 1.1, "Ti1–I6": 2.89, "Ti1–I7": 2.86, "Ti1–I8": 2.88}, "bader_charge_e": -1.47, "bader_charges_e": {"Ti1": 1.11, "C2": -0.73, "H3": -0.02, "H4": 0.03, "H5": 0.01, "I6": -0.64, "I7": -0.61, "I8": -0.62}, "work_function_eV": {"clean": 4.3, "with_it": 4.4}, "d_band_centre_of_the_bonded_atoms_when_clean_eV": 1.23, "moment_of_the_cell_μB": 0.36, "largest_move_of_a_slab_atom_Å": 0.17, "poses_and_their_eV_above_it_on_the_structures_mesh": [["Ti to 4 Al and 1 Ti; C to 1 Al; I to 1 Al (×3)", 0.0], ["Ti to 5 Al; C to 1 Al; I to 1 Al (×3)", 0.46]], "structure_Å": "Ti1 0.00 0.00 1.57; C2 -1.46 -1.73 2.26; H3 -0.90 -1.24 3.10; H4 -1.28 -2.81 2.46; H5 -2.52 -1.51 2.44; I6 1.71 2.00 2.77; I7 -2.08 1.65 2.64; I8 1.96 -1.80 2.69; Ti(s) 0.07 0.11 -1.22; Al(s) 1.44 2.27 0.08; Al(s) -1.32 -2.00 0.16; Al(s) -1.31 2.27 0.03; Al(s) 1.45 -2.06 0.01"}, "doubts": ["Some of these results are doubtful; see the notes after them."], "notes_on_the_results": {"doubts": ["It has a moment in r²SCAN+rVV10 that differs from rev-vdW-DF2's by over 2 μB, so that energy may include the slab's own magnetism."]}, "run_times": ["a search for a fragment's poses with the learned potential PET-MAD (92 atoms): 506 s on 16 vCPUs (AMD EPYC).", "relaxations with a learned potential, and not DFT (92 atoms): 25 s on one shared H100.", "rev-vdW-DF2 relaxation of a slab, 3 runs (84 to 92 atoms): 22 to 419 s each on 16 vCPUs (AMD EPYC, Intel Xeon).", "rev-vdW-DF2 single point on a slab, with a search for lower electronic states, 3 runs (84 to 92 atoms): 16 to 228 s each on 16 vCPUs (AMD EPYC).", "r²SCAN+rVV10 single point on a slab, with a search for lower electronic states, 2 runs (84 to 92 atoms): 87 to 917 s each on 16 vCPUs (AMD EPYC).", "optB88-vdW single point on a slab, with a search for lower electronic states, 2 runs (84 to 92 atoms): 23 to 152 s each on 16 vCPUs (AMD EPYC).", "RPBE single point on a slab, with a search for lower electronic states, 2 runs (84 to 92 atoms): 21 to 487 s each on 16 vCPUs (AMD EPYC, Intel Xeon).", "rev-vdW-DF2 force constants of an adsorbate by finite differences in the DFT code, 2 runs (92 atoms): 881 to 910 s each on 16 vCPUs (AMD EPYC)."]}